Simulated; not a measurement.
{"step": "N(CH3)3* → CH3N(CH2)CH3* + H*", "face": "γ-TiAl(110)", "about": "Part of a network of reactions for the thermal atomic layer deposition of TiAl on itself. The slab was cut from the crystal at rev-vdW-DF2's lattice (a = 2.808, c = 4.064 Å), and is 8.4 Å thick, with its lowest 57% of atoms held and Al outermost. Its indices are those of the usual four-atom cell, whose a is √2 times that one. In rev-vdW-DF2 it had the lowest surface energy, by only 1 to 3%, of 8 endings of 5 low-index faces that aren't polar, each in its smallest cell, at chemical potentials midway between those of the film's equilibria with its two neighbouring solids. In rev-vdW-DF2's tests of this slab with Cl, CO and an adatom, a finer k-mesh than the energies' moved an energy of adsorption by up to 0.02 eV (1.3%), a wider cell (where the site was the same) by 0.02 eV (1.4%), and more held layers by 0.09 eV (6.0%), where the percentages are of those energies' mean size. The film is taken to be this form of the crystal, though it may grow in another, or be amorphous. The clean slab has no moment in rev-vdW-DF2, but r²SCAN+rVV10 has a magnetic state that is 5 meV an atom lower, which isn't used.", "method": "Plane-wave PAW DFT in our DFT code. rev-vdW-DF2 made the structures and vibrations, from starts that learned potentials proposed, and r²SCAN+rVV10, optB88-vdW and RPBE are single points on those structures. optB88-vdW is close kin to rev-vdW-DF2, so their agreement shows little, and RPBE has no dispersion, so it binds large fragments too weakly. A star marks what is adsorbed. Each fragment is alone in its cell on a clean face, where a film that grows is crowded and rough. Energies are electronic, with no zero-point energy unless they say so. The slab is Al48Ti36, with its lowest 48 atoms held, in a cell of 1.37 nm² by 25 Å, with a dipole correction. Its k-mesh is 2×2 shifted for structures and 3×3 for energies, which are extrapolated from a Gaussian smearing of 0.2 eV. Each energy had a search for lower electronic states. rev-vdW-DF2's also tested for a magnet, and the other methods have spin only where it found one. Wavenumbers are with the slab held still, so by the reduced mass the stretch of a bond to one of its atoms is too low, by up to about half where that atom is much the lighter. Reactants and products are each at their lowest found, and apart, from runs that aren't among those timed here. Free molecules and solids were relaxed in rev-vdW-DF2 too, in cells and meshes of their own, and each method has one cutoff for them and the slab. Atoms count as bonded within 1.22 times the sum of their covalent radii plus 0.1 Å, and hollows of different stacking aren't told apart.", "search": "The learned potential PET-MAD began 18 scans and 40 guesses with the bonds half made, and refined the lowest, which it also tried at 24 other places. Another learned potential climbed from 32 copies of the lowest tops. DFT tried 3 of the lowest paths, and a lower one may exist. Moves between sites and conformers are taken to be faster than the step. One calculator jumped between all these structures, which is the likely cause of any warning on its trajectory's energy.", "known_errors": ["Against 15 barriers of small molecules on Ru, Rh, Ir and NiAl, derived from measurements (three are those of functionals that match molecular beams, one of them RPBE), the mean absolute error was 0.41 eV (46% of the mean size) in rev-vdW-DF2, 0.50 (55%) in r²SCAN+rVV10, 0.35 (39%) in optB88-vdW and 0.16 (18%) in RPBE. On average rev-vdW-DF2 put the 7 from the gas 0.56 eV (77%) too low, the 5 splittings on the surface 0.29 eV (31%) too low and the 3 recombinations 0.28 eV (22%) too high. In rev-vdW-DF2, 29 differences between them of over 0.2 eV (0.87 on average) were 58% off, and 86% had the right sign. So rev-vdW-DF2 missed our pass mark (0.2 eV and 25%, with differences under 50% off and 85% right in sign). RPBE met it. Trends between faces are barely tested. No measured case had a halogen, a precursor or a large ligand, or was on Mo or a silicide.", "A random 162 steps were searched again on PET-MAD alone, about three times as hard and from another seed. In rev-vdW-DF2 its top was over 0.1 eV lower (about 14% of a typical barrier) in 24, and that much higher in 11. Only 10 of the lower ones were converged saddles that lead to the products, and those were at most 0.5 eV lower.", "As a test of the program alone, VASP made r²SCAN+rVV10 single points on the same structures for 1099 steps of smaller fragments without spin. Its barriers differed from our DFT code's by a mean 0.004 eV (0.6% of their mean size), and by at most 0.03."], "outcome": "The top is a saddle that was converged on DFT's forces, with a negative curvature along its mode. DFT relaxations from its two sides gave the structures before and after it. Those could stop at 0.05 eV/Å, so either may be a shelf and no true minimum.", "top_above_the_reactants_eV": {"rev-vdW-DF2": 1.58, "r²SCAN+rVV10": 1.67, "optB88-vdW": 1.64, "RPBE": 1.82, "range": "0.24 eV, 14% of their mean size (0.09 eV without RPBE)"}, "top_above_the_free_molecule_eV": {"rev-vdW-DF2": 0.52, "r²SCAN+rVV10": 0.52, "optB88-vdW": 0.52, "RPBE": 1.5, "range": "0.98 eV, 128% of their mean size (0.00 eV without RPBE)", "signs": "agree"}, "reaction_energy_eV": {"rev-vdW-DF2": 0.03, "r²SCAN+rVV10": 0.04, "optB88-vdW": 0.02, "RPBE": 0.24, "range": "0.22 eV, of values near zero (0.02 eV without RPBE)", "signs": "too near zero to tell"}, "rates": {"about": "By transition-state theory, at kT/h over the highest in free energy of the top and the two sides, with no tunnelling, diffusion or count of equivalent paths. Where two fragments meet, a constant is per site, and is to be multiplied by both coverages. The adsorbate's atoms vibrate harmonically on a rigid slab, with imaginary modes and those under 50 cm⁻¹ raised to that, which understates the entropy of what is loosely bound.", "°C": [200, 300, 400], "forward": {"rev-vdW-DF2_zero_point_change_to_the_top_eV": -0.2, "rev-vdW-DF2_prefactor_over_the_top_at_300_°C_per_s": "2.8e+12", "log10_rate_constant_per_s": {"rev-vdW-DF2": [-2.2, 0.4, 2.3], "r²SCAN+rVV10": [-3.2, -0.5, 1.5], "optB88-vdW": [-2.9, -0.2, 1.7], "RPBE": [-4.8, -1.7, 0.4], "range": [2.6, 2.1, 1.9], "range_without_RPBE": [1.0, 0.9, 0.8]}}, "backward": {"rev-vdW-DF2_zero_point_change_to_the_top_eV": -0.06, "rev-vdW-DF2_prefactor_over_the_top_at_300_°C_per_s": "1.7e+13", "log10_rate_constant_per_s": {"rev-vdW-DF2": [-2.7, 0.1, 2.1], "r²SCAN+rVV10": [-3.6, -0.6, 1.5], "optB88-vdW": [-3.5, -0.5, 1.6], "RPBE": [-3.0, -0.1, 1.9], "range": [0.9, 0.7, 0.6], "range_without_RPBE": [0.9, 0.7, 0.6]}}, "from_the_gas": {"about": "Of an ideal gas that is trapped at every collision, and then either leaves or takes this step, on 15 sites a nm².", "collisions_per_site_and_s_at_10_Pa": [11000.0, 9500.0, 8800.0], "log10_chance_per_collision": {"rev-vdW-DF2": [-8.6, -7.7, -7.1], "r²SCAN+rVV10": [-8.7, -7.8, -7.1], "optB88-vdW": [-8.7, -7.8, -7.1], "RPBE": [-19.1, -16.4, -14.4], "range": [10.5, 8.7, 7.3], "range_without_RPBE": [0.1, 0.1, 0.0]}}}, "in_rev-vdW-DF2": {"apart": {"N(CH3)3*": "N to 1 Al", "CH3N(CH2)CH3*": "C to 1 Al; N to 1 Al", "H*": "H to 1 Al and 2 Ti"}, "along_the_path": {"before": {"eV_against_the_top_on_the_structures_mesh": -1.58, "parting_C10–H12_Å": 1.1, "bonded": "N to 1 Al"}, "top": {"eV_against_the_top_on_the_structures_mesh": 0.0, "parting_C10–H12_Å": 1.55, "bonded": "N to 1 Al; H to 1 Ti"}, "after": {"eV_against_the_top_on_the_structures_mesh": -1.7, "parting_C10–H12_Å": 3.09, "bonded": "N to 1 Al; C to 1 Al; H to 1 Al and 2 Ti"}}, "at_the_top": {"bonds_to_the_slab_Å": {"N5–Al(s)": [2.08], "H12–Ti(s)": [1.9]}, "own_bonds_Å": {"C1–N5": 1.48, "N5–C6": 1.48, "N5–C10": 1.49}, "bader_charge_e": -0.76, "bader_charges_e": {"C1": 0.28, "N5": -1.15, "C6": 0.29, "C10": 0.06}, "work_function_eV": {"clean": 4.29, "with_it": 3.54}, "d_band_centre_of_the_bonded_atoms_when_clean_eV": 1.13, "largest_move_of_a_slab_atom_Å": 0.32, "wavenumbers_cm-1": "1203i 71 87 104 182 204 239 274 330 416 422 493 546 649 788 944 990 1020 1065 1075 1163 1220 1229 1383 1389 1418 1422 1429 1443 1447 1485 2910 2920 2956 2990 2991 3010 3019 3068", "structure_Å": "C1 0.00 0.00 2.84; H2 -0.71 -0.59 2.24; H3 -0.45 0.23 3.82; H4 0.92 -0.58 2.97; N5 0.31 1.26 2.12; C6 1.24 2.07 2.95; H7 1.49 3.00 2.42; H8 0.77 2.32 3.92; H9 2.17 1.50 3.11; C10 -0.93 1.98 1.76; H11 -1.80 1.57 2.28; H12 -1.22 1.22 0.44; H13 -0.85 3.05 1.95; Al(s) 0.94 0.99 0.16; Ti(s) -1.23 2.44 -1.02"}}, "notes": ["No barrier was sought between the gas and its adsorbed state."], "run_times": ["a search for a fragment's poses with the learned potential PET-MAD (97 atoms): 627 s on 16 vCPUs (Intel Xeon).", "a search for a step's saddles with the learned potential PET-MAD (97 atoms): 1,092 s on 16 vCPUs (AMD EPYC).", "rev-vdW-DF2 search for a saddle and its ends in our DFT code, with the learned potential PET-MAD choosing the steps, 2 runs (97 atoms): 1,174 to 2,197 s each on 16 vCPUs (Intel Xeon).", "rev-vdW-DF2 relaxation of a slab in our DFT code (84 atoms): 24 s on 16 vCPUs (AMD EPYC).", "rev-vdW-DF2 single point on a slab in our DFT code, with a search for lower electronic states, 3 runs (84 to 97 atoms): 22 to 856 s each on 16 vCPUs (AMD EPYC, Intel Xeon).", "r²SCAN+rVV10 single point on a slab in our DFT code, with a search for lower electronic states, 2 runs (84 to 97 atoms): 85 to 166 s each on 16 vCPUs (AMD EPYC).", "optB88-vdW single point on a slab in our DFT code, with a search for lower electronic states, 2 runs (84 to 97 atoms): 35 to 168 s each on 16 vCPUs (AMD EPYC, Intel Xeon).", "RPBE single point on a slab in our DFT code, with a search for lower electronic states, 2 runs (84 to 97 atoms): 26 to 42 s each on 16 vCPUs (AMD EPYC).", "searches for saddles and their ends with a learned potential, and not DFT (97 atoms): 23 s on one shared H100.", "rev-vdW-DF2 force constants of an adsorbate by finite differences in our DFT code, 3 runs (97 atoms): 927 to 1,350 s each on 16 vCPUs (Intel Xeon)."]}